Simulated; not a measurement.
{"material": "amorphous Si₇₉H₂₁ at 2.302 g/cm³", "nominal_atomic_percent": {"H": 21.0, "Si": 79.0}, "how_its_cells_were_made": "Learned potentials (NEPs) cooled 6 melts of about 114 atoms (starting temperature 1800 to 2100 K) at 4.3 to 280 K/ps, at the stated density. Of several coolings of each, the amorphous one of lowest energy was annealed by the learned potential PET-MAD. The amorphous ones were 5 from NEP89 and 1 from the NEP fitted to PBEsol. VASP, in r²SCAN+rVV10 without spin, then relaxed each glass's atoms at 0 K. Springs hindered gas molecules from forming while it was hot. The density is an input. So fast a quench leaves far more dangling bonds than a real film has, and the composition may really crystallise or unmix.", "cell": "Number 2 of 6. One cell's values scatter about the glass's.", "atoms_in_the_cell": {"H": 24, "Si": 91}, "structure": {"method": "A learned potential's quench, last relaxed in r²SCAN+rVV10 by our DFT code.", "cubic_cell_side_angstrom": 12.3, "positions_angstrom": {"H": [[10.87, 8.45, 6.26], [11.09, 7.84, 3.55], [8.34, 6.03, 8.17], [5.76, 5.79, 9.1], [8.69, 7.67, 9.9], [7.35, 6.74, 11.54], [11.96, 10.39, 5.52], [2.61, 6.35, 3.22], [8.42, 8.05, 6.99], [11.36, 8.67, 0.14], [7.92, 8.44, 0.91], [9.92, 9.0, 1.76], [8.3, 8.92, 3.1], [1.05, 9.03, 4.56], [6.66, 6.38, 7.05], [1.74, 8.75, 9.02], [6.13, 11.85, 3.47], [11.1, 8.72, 8.75], [8.45, 5.77, 1.24], [6.02, 7.45, 4.98], [7.09, 9.23, 4.6], [9.9, 6.0, 6.56], [8.99, 6.52, 3.39], [9.6, 3.58, 0.95]], "Si": [[2.95, 6.49, 7.77], [3.89, 4.84, 6.47], [5.38, 11.48, 4.75], [0.23, 2.31, 11.64], [6.79, 1.18, 7.4], [9.68, 8.44, 0.41], [5.14, 5.51, 3.43], [5.73, 0.09, 10.64], [2.13, 3.13, 2.77], [7.26, 2.17, 2.1], [4.46, 0.36, 1.33], [5.33, 2.56, 0.94], [6.82, 4.53, 4.61], [7.57, 3.47, 10.35], [12.29, 11.25, 9.96], [9.23, 6.42, 9.29], [10.18, 4.75, 5.78], [1.22, 12.19, 8.16], [6.39, 10.33, 11.55], [8.19, 1.35, 5.55], [4.77, 6.91, 9.12], [3.56, 0.21, 11.54], [4.0, 4.2, 1.94], [11.8, 0.78, 6.95], [4.69, 7.94, 5.48], [0.09, 3.07, 1.6], [4.46, 1.33, 4.9], [10.28, 1.74, 8.4], [0.13, 4.42, 6.13], [3.14, 10.44, 10.54], [9.12, 3.03, 6.88], [8.64, 10.4, 9.06], [8.17, 0.09, 1.69], [6.51, 2.27, 4.25], [12.22, 6.88, 3.36], [7.16, 3.39, 8.06], [6.17, 5.01, 6.76], [9.18, 3.36, 2.37], [0.94, 6.41, 5.36], [1.68, 8.46, 7.54], [5.67, 4.02, 11.46], [4.97, 0.28, 8.46], [5.65, 7.16, 1.98], [2.9, 1.43, 8.48], [3.21, 2.61, 6.47], [10.82, 10.17, 8.55], [1.11, 9.42, 10.88], [8.67, 10.1, 11.33], [1.95, 5.41, 9.46], [10.86, 1.87, 2.99], [3.03, 0.99, 3.04], [1.93, 10.23, 4.64], [4.41, 9.24, 12.02], [0.67, 7.1, 10.52], [11.46, 6.53, 8.77], [2.28, 10.57, 6.9], [0.38, 9.4, 0.79], [9.26, 12.3, 11.98], [0.95, 6.23, 0.34], [11.98, 11.41, 1.66], [6.31, 11.06, 1.46], [9.46, 4.72, 10.82], [9.72, 6.0, 0.49], [0.12, 4.42, 8.48], [3.28, 6.22, 4.67], [1.13, 12.02, 3.44], [1.56, 7.8, 1.95], [11.63, 5.31, 1.69], [5.36, 8.61, 7.7], [11.59, 0.2, 11.87], [11.98, 7.65, 6.83], [12.28, 1.32, 4.75], [8.43, 0.37, 8.79], [8.94, 5.11, 3.87], [7.14, 8.92, 2.19], [3.8, 8.66, 1.91], [3.03, 5.36, 0.16], [10.96, 11.02, 6.43], [4.21, 7.1, 11.34], [7.3, 10.4, 5.49], [1.48, 2.99, 4.99], [7.74, 1.23, 10.8], [10.05, 11.95, 2.9], [3.48, 4.07, 10.61], [6.13, 6.21, 12.21], [11.13, 3.24, 10.0], [2.42, 2.06, 10.71], [9.22, 11.59, 5.04], [4.08, 9.68, 4.03], [4.12, 10.46, 8.3], [7.56, 9.19, 7.44]]}}, "density": {"method": "It's an input.", "g_per_cm3": 2.3}, "pressure": {"method": "The static pressure at that density, in r²SCAN+rVV10 by our DFT code.", "known_error": "It was within 1.5 GPa of VASP's in 19 films. It depends on the quench, and isn't a prediction of a deposited film's stress.", "gpa": 5.6}, "thermal_conductivity": {"method": "Calculated by the harmonic theory of Allen and Feldman, in r²SCAN+rVV10 without spin, by our plane-wave PAW DFT code. That relaxed the cell's atoms again at its volume, to 0.003 eV/Å, and found its force constants by perturbation theory, at 500 eV and the k-point (¼, ¼, ¼). They were interpolated to 4×4×4 wavevectors, with the long-ranged forces of the Born charges. A mode's diffusivity sums its couplings to the others by the heat flux, and we gave that sum's delta function a Gaussian's standard deviation of 1.2 meV, which is four spacings of the lower half of the modes. The modes have Bose–Einstein statistics, and the structure is frozen at every temperature. Anharmonicity, the long free paths of sound waves, any electrons' heat and a film's interfaces are left out.", "known_error": "It failed its check, and can read far too low. For 17 films of silicon nitride, silicon and carbon at room temperature, it gave a median 0.7 of the measured value, and 0.4 to 1.0 for eight in ten. It told them apart no better than one constant does. Hydrogenated silicon came out at a third of the measured value, and a bulk diamond-like carbon at under a tenth. Three carbon films read 0.8 to 1.5 at room temperature, and 0.4 to 0.9 at 100 K.", "cautions": ["Some of these results are doubtful; see the notes after them."], "at_300_k_w_per_m_k": 0.639, "along_x_y_and_z_at_300_k_w_per_m_k": [0.651, 0.565, 0.7], "by_temperature_w_per_m_k": {"100 K": 0.379, "150 K": 0.495, "200 K": 0.566, "250 K": 0.61, "300 K": 0.639, "400 K": 0.671, "500 K": 0.688, "600 K": 0.698}, "notes_on_the_results": {"cautions": ["In this cell, halving or doubling the Gaussian changes the value at 100 K by 12%."]}}, "dielectric_response": {"method": "Perturbation theory in r²SCAN+rVV10 by our DFT code, on a shifted 2×2×2 mesh, with the ions' part from the harmonic modes at Γ. One soft mode can dominate that part in a cell.", "known_error": "These weren't checked against measurements, and defect levels in a quenched cell's gap can inflate them. In 16 cells the electronic constant was a median 7% above that of a method in VASP, and the static one 11%.", "electronic_dielectric_constant": 14.4, "static_dielectric_constant": 16.4, "mean_born_charges_e": {"H": -0.78, "Si": 0.21}}, "run_times": ["r²SCAN+rVV10 relaxation, perturbation theory with a field and Allen–Feldman sums in our DFT code (115 atoms): 1,599 s on 16 vCPUs (AMD EPYC)."]}